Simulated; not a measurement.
{"formula": "KV5S8", "space_group": "Cm", "property": "lattice thermal conductivity", "of": {"temperature_K": 600}, "method": {"name": "the phonons' Boltzmann equation with three-phonon, four-phonon and isotope scattering but none by spins, and wave-like tunnelling between branches, on forces from r²SCAN", "program": "The DFT code, phono3py 4.13 and FourPhonon 1.3, with our own scripts for the force constants", "known_error": "In our test of r²SCAN near 300 K on 44 crystals that are bonded in three dimensions, it lay typically 13% above single crystals' measured values and 50% above polycrystals', and one in ten was off by a factor of 2. None of those was a metal or a magnet, or held hydrogen."}, "notes": ["The crystal is taken as perfectly ordered, and any mixing of its elements on one kind of site, as in a solid solution, would usually lower the conductivity, and greatly if their masses differ widely.", "The conductivity is a mean over directions, for the perfect lattice as it is at 0 K, whether or not that survives to this temperature.", "The force constants were fitted to the forces in 142 randomly displaced supercells, without the long-range forces of Born charges, for which the crystal's gap in r²SCAN is too narrow.", "The forces are those of the ferrimagnetic state that was calculated, at 0 K. Heat that the spins carry is left out, and so is their scattering of phonons. That scattering would lower the lattice's part, above all where the spins are disordered. In our test at 300 K, MnF₂, MnO and MnTe, and NiO and Fe₂O₃ with a U, came out at 0.7 to 1.4 times their measured conductivities, but Cr₂O₃ at 3.4 times.", "The strongest bonds set the cubic forces' share, which says little of a loosely held atom.", "The carriers' medians are weighted by the heat that each mode carries, and that of the free path needn't be the product of the other two. These medians follow whichever modes still carry the heat, so more scattering can raise them.", "The carriers' speed along a direction is only its part that way, and the figures that name no direction are of the mean.", "Branches are counted from the lowest at each wavevector.", "The phonons' mesh has 630 wavevectors, and a listed mode's share of the heat is that of all its equivalent wavevectors together. The modes nearest Γ also stand for the longer waves that the mesh misses, so their shares, and those of the lowest frequencies, depend on the mesh. The four-phonon rates are sampled at random, so the lifetime and share of a mode that is scattered mostly that way can be far off.", "Tunnelling between branches is in the conductivity, and is left out of the shares of the heat and of the medians.", "An element's sites are numbered in the order in which the structure lists them.", "The heat capacity and the diffusivity too are the vibrations' alone.", "Wavevectors q are in the reciprocal axes of the conventional cell.", "The remaining notes are on the crystal's structure and ground state.", "r²SCAN can choose the wrong magnetic order, or give one to a crystal that really has none."], "caution": "The crystal's structure or ground state is in some doubt; see the notes after the results.", "values": {"conductivity_W_per_m_K": 1.9, "conductivity_by_axis_W_per_m_K": {"a": 1.3, "b": 3.1, "c": 1.2}, "principal_conductivities_W_per_m_K": [1.2, 1.5, 3.1], "isotopically_pure_conductivity_W_per_m_K": 1.9, "conductivity_in_100_nm_grains_W_per_m_K": 1.6, "conductivity_by_axis_within_one_100_nm_grain_W_per_m_K": {"a": 1.1, "b": 2.6, "c": 0.97}, "frequency_below_which_heat_is_carried_in_100_nm_grains_cm-1": {"50%": 67, "90%": 173}, "percent_of_heat_by_the_lowest_three_branches_in_100_nm_grains": 61, "lattice_thermal_diffusivity_mm2_per_s": 0.86, "isochoric_heat_capacity_MJ_per_m3_K": 2.2, "heat_carriers": {"median_free_path_nm": 15, "median_speed_km_per_s": 3.0, "median_lifetime_ps": 4.8, "percent_of_heat_capacity_that_carries_half_the_heat": 0.78}, "heat_carriers_along_the_best_direction": {"median_speed_km_per_s": 2.2, "median_lifetime_ps": 2.7, "percent_of_heat_capacity_that_carries_half_the_heat": 1.2}, "heat_carriers_along_the_worst_direction": {"median_speed_km_per_s": 2.1, "median_lifetime_ps": 7.8, "percent_of_heat_capacity_that_carries_half_the_heat": 0.19}, "frequency_below_which_heat_is_carried_cm-1": {"50%": 56, "90%": 158}, "percent_of_heat_by_frequency_cm-1": {"0 to 20": 3, "20 to 40": 23, "40 to 60": 27, "60 to 80": 12, "80 to 100": 9, "100 to 120": 8, "120 to 140": 6, "140 to 160": 2, "160 to 180": 3, "180 to 200": 3, "over 200": 4}, "percent_of_heat_by_branch": {"1": 21, "2": 24, "3": 22, "4": 5, "5": 4, "6": 3, "7 to 42": 21}, "modes_that_carry_the_most_heat": [{"branch": 3, "at": "q = (0, 1/15, 0)", "equivalent_wavevectors": 2, "frequency_cm-1": 40, "speed_km_per_s": 6.2, "lifetime_ps": 20, "percent_of_heat": 4.8}, {"branch": 3, "at": "q = (1/3, 0, 0)", "equivalent_wavevectors": 2, "frequency_cm-1": 36, "speed_km_per_s": 5.4, "lifetime_ps": 16, "percent_of_heat": 2.7}, {"branch": 3, "at": "q = (0, 0, 1/7)", "equivalent_wavevectors": 2, "frequency_cm-1": 32, "speed_km_per_s": 5.6, "lifetime_ps": 14, "percent_of_heat": 2.2}, {"branch": 2, "at": "q = (0, 1/15, 1/7)", "equivalent_wavevectors": 4, "frequency_cm-1": 31, "speed_km_per_s": 3.5, "lifetime_ps": 17, "percent_of_heat": 2.0}, {"branch": 3, "at": "q = (1/3, 1/15, 0)", "equivalent_wavevectors": 4, "frequency_cm-1": 55, "speed_km_per_s": 5.8, "lifetime_ps": 5.5, "percent_of_heat": 1.9}, {"branch": 2, "at": "q = (1/3, 1/15, 0)", "equivalent_wavevectors": 4, "frequency_cm-1": 32, "speed_km_per_s": 3.4, "lifetime_ps": 15, "percent_of_heat": 1.8}, {"branch": 1, "at": "q = (0, 0, 1/7)", "equivalent_wavevectors": 2, "frequency_cm-1": 18, "speed_km_per_s": 3.1, "lifetime_ps": 34, "percent_of_heat": 1.7}, {"branch": 3, "at": "q = (1/3, 0, −1/7)", "equivalent_wavevectors": 2, "frequency_cm-1": 39, "speed_km_per_s": 5.1, "lifetime_ps": 11, "percent_of_heat": 1.6}], "heat_capacity_weighted_anharmonic_linewidth_percent_of_frequency": 3.4, "that_linewidth_without_four_phonon_scattering_percent": 2.2, "cubic_forces_at_classical_thermal_displacements_percent_of_harmonic": 24, "four_phonon_percent_of_heat_carrying_phonons_scattering": 18, "tunnelling_percent_of_conductivity": 14}, "structure": {"cell": {"a": 17.658, "b": 3.504, "c": 8.584, "beta": 105.26}, "sites": [["K", "2a", 0, 0, 0], ["V", "2a", 0.1521, 0, 0.4851], ["V", "2a", 0.2143, 0, 0.8561], ["V", "2a", 0.5082, 0, 0.4981], ["V", "2a", 0.792, 0, 0.1544], ["V", "2a", 0.8456, 0, 0.5263], ["S", "2a", 0.0771, 0, 0.6681], ["S", "2a", 0.2616, 0, 0.3439], ["S", "2a", 0.3403, 0, 0.0163], ["S", "2a", 0.4187, 0, 0.6813], ["S", "2a", 0.5866, 0, 0.3161], ["S", "2a", 0.6655, 0, 0.993], ["S", "2a", 0.7388, 0, 0.6634], ["S", "2a", 0.9266, 0, 0.3447]], "relaxed_in": "r²SCAN", "starting_structure": "a calculated one from the Materials Project"}, "ground_state": {"method": "r²SCAN", "program": "dft", "energy_above_hull_meV_per_atom": 0, "magnetic_order": "ferrimagnetic"}, "notes_on_the_results": {"notes": ["The direction of the lowest principal value lies 27° from c.", "The conductivity would be 27% higher without four-phonon scattering, and unchanged in the relaxation-time approximation.", "Our own correction for the longest sound waves, which phono3py's mesh samples poorly, gives 12% of the conductivity.", "The grains' walls are taken to scatter every phonon. The conductivity in grains includes 0.27 W/(m K) of tunnelling, which was calculated again with the walls' scattering added to the modes' widths. The values by axis within one grain include tunnelling.", "Tunnelling isn't calculated again for the mean values without four-phonon scattering and with one isotope of each element, but is held at 0.26 W/(m K).", "By the fitted force constants, the lowest optical mode at Γ is 80 cm⁻¹, moving the atoms mostly along a, with 70% of its kinetic energy on K, 16% on V and 14% on S; and the lowest mode of the waves that double the cell, at q = (1, 0, 1/2), is 47 cm⁻¹, with 50% of its kinetic energy on V (14% on V3 and 13% on V2) and 48% on S. A mode can be low because its atoms are heavy, so these shares needn't show which atom is held most loosely.", "A separate calculation of its harmonic spectrum, by frozen waves, found no imaginary mode at its own wavevectors.", "The remaining notes are on the crystal's structure and ground state.", "The crystal's relaxation began in space group C2/m with 14 atoms in the primitive cell, and didn't keep that symmetry.", "Against the structure on which the magnetic orders were first compared, the lowest one's relaxation shifts atoms by up to 0.13 Å.", "Calculated moments can open a gap as narrow as this crystal's in one that is really a metal, as r²SCAN's do in TaSe₂, though a real gap may also be wider."]}, "run_times": {"this_property": ["Drawing of randomly displaced supercells: 2 s on 4 vCPUs (AMD EPYC).", "r²SCAN single point, 146 runs (spin-polarised): from 29 s (42 atoms, 21 k-points) to 4.0 min (70 atoms, 3×3×3 k-mesh) on 16 vCPUs (AMD EPYC), summing to 3.5 h.", "phono3py and FourPhonon, phonon Boltzmann transport with three-phonon scattering and randomly sampled four-phonon processes, after a fit of force constants to given forces (14 atoms, 630 three-phonon q-points): 10 min on 16 vCPUs (AMD EPYC).", "Together these used 59 vCPU-hours."]}}